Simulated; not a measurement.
{"formula": "Zr5NbZn4", "space_group": "P4/mmm", "property": "Bader charges", "method": {"name": "r²SCAN, with Bader's analysis of the density", "program": "our DFT code", "known_error": "In our tests on over 100 crystals, our DFT code's and VASP's mean charges of an element differed by 0.01 e in the median, and by about 0.3 e at most, in perchlorates, where our DFT code's match a calculation with all the electrons."}, "notes": ["Sites are numbered by element in the order of the structure's list, and are given only where an element's atoms differ by 0.05 e or more.", "A Bader charge is not an oxidation state: in a salt it's usually smaller, and in an alloy it also counts how the atoms share the space.", "Our own script averages the atoms' charges, and gives any maximum of the density on a bond between two like atoms of a non-metal or metalloid to those atoms.", "Electrons between the atoms, as in an electride, count as an atom's unless the density has a maximum there."], "values": {"mean_charges_e": {"Zr": 1.01, "Nb": -0.76, "Zn": -1.08}, "charges_of_unlike_sites_e": {"Zr1": 1.07, "Zr2": 1.08, "Zr3": 0.92}, "mean_basin_volumes_Å3": {"Zr": 17.1, "Nb": 22.6, "Zn": 20.1}}, "structure": {"cell": {"a": 3.37, "c": 16.598}, "sites": [["Zr", "1a", 0, 0, 0], ["Zr", "2g", 0, 0, 0.1976], ["Zr", "2g", 0, 0, 0.3968], ["Nb", "1d", 0.5, 0.5, 0.5], ["Zn", "2h", 0.5, 0.5, 0.0984], ["Zn", "2h", 0.5, 0.5, 0.2967]], "relaxed_in": "r²SCAN", "starting_structure": "a calculated one from the Alexandria database"}, "ground_state": {"method": "r²SCAN", "program": "our DFT code", "energy_above_hull_meV_per_atom": 29, "magnetic_order": "none"}, "run_times": {"this_property": ["Our DFT code, r²SCAN single point with Bader charges (10 atoms, 484 k-points): 30 s on 4 vCPUs (AMD EPYC)."]}}